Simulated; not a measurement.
{"formula": "Sr4AgSn8", "space_group": "Pmm2", "property": "Mössbauer parameters", "of": {"nucleus": "119Sn"}, "method": {"name": "r²SCAN", "program": "dft", "known_error": "In our tests its isomer shifts missed 27 measured ones by 0.12 mm/s on average, and its splittings were typically a quarter off, and too large for tin(II)."}, "notes": ["The parameters are for atoms at rest. Velocities are for the γ ray of 23.87 keV. The splitting has the sign of eQVzz, for the excited level's tabulated quadrupole moment Q of −132 mb (Stone, IAEA, INDC(NDS)-0833, 2021). A site's number counts its element's sites in the structure's order.", "The isomer shift is against CaSnO₃ or SnO₂, from the density at the nucleus by a straight line that is fitted to the measured shifts of 27 sites. How well it ranks similar crystals hasn't been tested.", "Spin–orbit coupling is left out, which can move the gradients at and beside Sn. In our tests it moved some heavy elements' by next to nothing, and Bi's in Bi₂Se₃ by over half."], "structure": {"cell": {"a": 4.465, "b": 4.424, "c": 20.687}, "sites": [["Sr", "1a", 0, 0, 0], ["Sr", "1b", 0, 0.5, 0.4939], ["Sr", "1c", 0.5, 0, 0.2174], ["Sr", "1d", 0.5, 0.5, 0.7136], ["Ag", "1a", 0, 0, 0.7752], ["Sn", "1a", 0, 0, 0.3581], ["Sn", "1a", 0, 0, 0.6433], ["Sn", "1b", 0, 0.5, 0.1509], ["Sn", "1b", 0, 0.5, 0.8658], ["Sn", "1c", 0.5, 0, 0.561], ["Sn", "1c", 0.5, 0, 0.8626], ["Sn", "1d", 0.5, 0.5, 0.0662], ["Sn", "1d", 0.5, 0.5, 0.3543]], "relaxed_in": "r²SCAN", "starting_structure": "a calculated one from the Alexandria database"}, "values": {"sites": {"Sn1": {"isomer_shift_mm_per_s": 2.37, "quadrupole_splitting_mm_per_s": 1.28, "Vzz_1e21_V_per_m2": -15.4, "asymmetry": 0.08, "Vzz_axis": "along c"}, "Sn2": {"isomer_shift_mm_per_s": 1.9, "quadrupole_splitting_mm_per_s": -0.09, "Vzz_1e21_V_per_m2": 1.1, "asymmetry": 0.19, "Vzz_axis": "along a"}, "Sn3": {"isomer_shift_mm_per_s": 2.18, "quadrupole_splitting_mm_per_s": 0.13, "Vzz_1e21_V_per_m2": -1.49, "asymmetry": 0.74, "Vzz_axis": "along a"}, "Sn4": {"isomer_shift_mm_per_s": 2.31, "quadrupole_splitting_mm_per_s": 1.41, "Vzz_1e21_V_per_m2": -16.5, "asymmetry": 0.42, "Vzz_axis": "along c"}, "Sn5": {"isomer_shift_mm_per_s": 2.2, "quadrupole_splitting_mm_per_s": -0.33, "Vzz_1e21_V_per_m2": 3.68, "asymmetry": 0.7, "Vzz_axis": "along a"}, "Sn6": {"isomer_shift_mm_per_s": 2.29, "quadrupole_splitting_mm_per_s": 1.36, "Vzz_1e21_V_per_m2": -16.0, "asymmetry": 0.39, "Vzz_axis": "along c"}, "Sn7": {"isomer_shift_mm_per_s": 2.17, "quadrupole_splitting_mm_per_s": 0.16, "Vzz_1e21_V_per_m2": -1.84, "asymmetry": 0.67, "Vzz_axis": "along a"}, "Sn8": {"isomer_shift_mm_per_s": 2.38, "quadrupole_splitting_mm_per_s": 1.26, "Vzz_1e21_V_per_m2": -15.1, "asymmetry": 0.06, "Vzz_axis": "along c"}}, "mean_isomer_shift_mm_per_s": 2.22}, "ground_state": {"method": "r²SCAN", "program": "dft", "energy_above_hull_meV_per_atom": 116, "magnetic_order": "none"}, "notes_on_the_results": {"notes": ["At Sn1, a coarser mesh of k-points changes the quadrupole splitting by 0.09 mm/s.", "At Sn2, a coarser mesh of k-points changes the quadrupole splitting by 0.01 mm/s.", "At Sn3, a coarser mesh of k-points changes the quadrupole splitting by 0.02 mm/s.", "At Sn4, a coarser mesh of k-points changes the quadrupole splitting by 0.09 mm/s.", "At Sn7, a coarser mesh of k-points changes the quadrupole splitting by 0.02 mm/s.", "By Löwdin's projections, Sn1's valence shell holds 1.49 s and 2.62 p electrons, of which the p orbital along the axis of Vzz holds 1.06 electrons, and the two across it 0.78 each on average; Sn4's valence shell holds 1.49 s and 2.75 p electrons, of which the p orbital along the axis of Vzz holds 1.12 electrons, and the two across it 0.82 each on average; Sn6's valence shell holds 1.49 s and 2.76 p electrons, of which the p orbital along the axis of Vzz holds 1.12 electrons, and the two across it 0.82 each on average. These counts move charge from anions to cations, so they compare only between sites with like neighbours, and to about 0.03 electron. In our tests such counts followed large changes of a gradient, but not always those of about 10%. In a few test crystals an s electron was worth about +3.6 mm/s of shift, and a p electron −0.4."]}, "run_times": {"this_property": ["r²SCAN single point with electric field gradients, 2 runs (13 atoms): 17 s (216 k-points) and 26 s (448 k-points) on 16 vCPUs (AMD EPYC).", "r²SCAN single point (13 atoms, 216 k-points): 79 s on 16 vCPUs (Intel Xeon).", "Together these used 33 vCPU-minutes."]}}